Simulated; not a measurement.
{"formula": "Ca3WO6", "space_group": "P2_1/c", "property": "large polarons", "method": {"name": "r²SCAN, by Fröhlich's model and Feynman's solution of it, from the band masses, the Born charges and the vibrations at Γ", "program": "dft", "known_error": "In our tests on six simple semiconductors and halides, the electrons' coupling lay within 20% of the value that follows from measurements in five (listed by Devreese, arXiv:cond-mat/0004497) and was half of it in CuCl (whose measured phonon we took from memory), and holes, edges of d or f bands and compounds of Pb, Bi or Po weren't tested."}, "notes": ["Spin–orbit coupling is left out. Where an edge is made of the levels of W, other than s levels, it can change that carrier's mass severalfold, and the other values change with the mass.", "Masses are in electron masses, at the polar phonons' energy from each band edge, and α is the Fröhlich coupling. The model leaves out short-range forces, which can trap a carrier whatever its α.", "Here k is in the reciprocal vectors of the cell that is given.", "The remaining notes are on the crystal's structure and ground state.", "A real form can lie above another if it is made at high pressure or temperature. DFT can also misrank two forms, as r²SCAN puts rutile above anatase, and hcp Co above bcc.", "In a wide-gap oxide of Ti, V, Nb, Ta, Mo or W, the gap in r²SCAN is typically 0 to 15% below the measured edge of absorption, by our tests."], "caution": "The crystal's structure or ground state is in some doubt; see the notes after the results.", "values": {"electron_frohlich_coupling": 3.37, "electron_polaron_binding_meV": 241, "electron_polaron_mass_m_e": 2.9, "hole_frohlich_coupling": 7.15, "hole_polaron_binding_meV": null, "hole_polaron_mass_m_e": null, "mean_longitudinal_polar_phonon_meV": 68}, "structure": {"cell": {"a": 5.527, "b": 5.814, "c": 9.692, "beta": 124.47}, "sites": [["Ca", "2a", 0, 0, 0], ["Ca", "4e", 0.2265, 0.0585, 0.7431], ["W", "2d", 0.5, 0, 0.5], ["O", "4e", 0.1658, 0.1754, 0.4497], ["O", "4e", 0.2609, 0.7251, 0.4279], ["O", "4e", 0.3911, 0.0546, 0.2753]], "relaxed_in": "r²SCAN", "starting_structure": "a measured one from the Crystallography Open Database"}, "ground_state": {"method": "r²SCAN", "program": "dft", "energy_above_hull_meV_per_atom": 8, "magnetic_order": "none"}, "notes_on_the_results": {"notes": ["ε∞ is 4.04 and ε₀ is 23.9, and 1/ε∞ − 1/ε₀, as a mean over directions, is 0.204. The longitudinal polar modes that screen most lie between 33 and 92 meV.", "Electrons, at Γ: the conductivity mass is 1.4, and α uses ⟨√m⟩² = 1.3. Summed over the polar modes, α is 3.37, and with a mean phonon of 68 meV the length √(ħ/2mω) is 6.6 Å. The polaron is bound by 241 meV, and its mass is 2.9. Another valley at the zone-boundary point k = (0.5, 0.5, −0.5), 0.09 eV further from the gap, is left out.", "Holes, at the zone-boundary point k = (0.5, 0, 0): the conductivity mass is 5.9, and α uses ⟨√m⟩² = 6.0. Summed over the polar modes, α is 7.15, and with a mean phonon of 69 meV the length √(ħ/2mω) is 3.0 Å. The polaron is bound by 579 meV, and its mass is 170. With the band's anisotropy, the coupling adds to the polaron's mass, to first order, as α = 9.96 would in a round band. By direction and band, the masses run from about 2.0 to 20 or more, so one mass stands for them only roughly. The polaron's binding and mass count as no value, since so strongly coupled a carrier may well trap itself and hop, which a large polaron's model doesn't describe. Many carriers would lie further from the edge than the band was followed, so the conductivity mass and the polaron's mass are rough.", "Each band within 0.12 eV of an edge is calculated out to 0.4 Å⁻¹ from it, and interpolated smoothly between the calculated directions. The conductivity mass is from the carriers' mean squared speed in those bands, by Boltzmann's weights. Their kT is set to two fifths of the phonons' energy, so that a parabolic band's current would be carried at that energy.", "For the coupling and the range of masses, a band is taken as a parabola in each direction, which understates α and the polaron's mass where it flattens further out. Where it doesn't reach the phonons' energy, the parabola is fitted where it comes nearest to that, and is rough. In the coupling, a split-off band counts by its Boltzmann factor at 300 K, or is left out if it's over 0.04 eV away and flat in some direction. A polaron's mass is the conductivity mass times the factor that Feynman's whole solution gives for the ellipsoid that best fits its band.", "The remaining notes are on the crystal's structure and ground state.", "The crystal lies 8 meV per atom above another structure of this formula, one from the Materials Project in space group R-3."]}, "run_times": {"this_property": ["r²SCAN DFPT Γ-point phonons, permittivity and Born charges with their ground state (20 atoms, 36 k-points, 144-point k-mesh for the field's response in a reduced basis): 11 min on 16 vCPUs (Intel Xeon).", "r²SCAN single point with band energies, 2 runs (20 atoms, 36 k-points, bands at 105 k-points): 15 to 25 s each on 16 vCPUs (Intel Xeon).", "r²SCAN single point with band energies, 8 runs (20 atoms, 36 k-points): from 12 s to 85 s (both of those: bands at 15 k-points) on 4 vCPUs, summing to 3.4 min.", "Together these used 3.2 vCPU-hours."]}}